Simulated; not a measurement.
{"what": "Decomposition of WBr3 in the gas", "formula": "WBr3", "about": "The first step by which one uncharged molecule falls into two, in the gas, which competes with atomic layer deposition. Routes of several steps, chains of radicals, reactions between molecules and those on surfaces weren't searched, and any of them can be far faster. The molecule is a precursor, a co-reactant or a possible by-product of a cycle that deposits a conductor, and may never have been made. Formulas show which atoms are joined, and no multiple bonds.", "method": {"program": "The DFT code, in Gaussian basis sets, with all electrons and scalar relativity (X2C), but for the values that are marked as in plane waves.", "search": "The learned potential OrbMol-v2 searched each species' shapes, conformers and spins. It also ranked the breaking of every bond outside a ring, and the usual eliminations, in which an atom or group moves through a ring of up to six to another that then leaves. It sought the saddles of up to six with low products. DFT followed the loss of each ligand from a metal, and what the potential found likeliest of the rest. Retro-ene steps, those that break two bonds of a ring, and most within one alkyl group weren't searched.", "structures": "The lowest few forms of each low spin, and the saddles, were relaxed in PBE0-D3(BJ), which also gave the harmonic vibrations. That used x2c-TZVPPall on C and H, and the energies' basis on other atoms.", "energies": "Single points on those structures, each with a search for lower electronic states, in x2c-TZVPPall (quadruple zeta from K on) with added diffuse functions, and with no counterpoise correction. Open shells are unrestricted, and so is a singlet where that lowers it. Each species has the spin that is lowest in ωB97M-V, which is the main method, and a saddle has the molecule's. ωB97M(2) is a double hybrid, which can fail badly for a partly filled d shell.", "CCSD(T)": "On restricted Hartree–Fock orbitals, in x2c-TZVPPall, plus MP2's change on going to x2c-QZVPPall with added diffuse functions. Hf to Hg instead have cc-pwCVTZ-PP and cc-pwCVQZ-PP, with core potentials. The valence is correlated, with any shells just under it. It isn't extrapolated to a complete basis.", "plane_waves": "Four functionals that are used on metals' surfaces are shown for comparison, and enter no rate. They are PAW single points on the same structures and spins, with 10 Å or more between periodic images, and cutoffs centred on 510 or 570 eV. RPBE has no dispersion, and optB88-vdW is close kin to rev-vdW-DF2, so their agreement shows little.", "thermal_terms": "An ideal gas of rigid rotors with unscaled harmonic vibrations, in one conformer. The entropy of modes under about 100 cm⁻¹ is damped by Grimme's formula. All the methods share these terms, and the spin–orbit shift.", "charges_and_bond_orders": "Intrinsic charges come from the DFT code's own form of intrinsic atomic orbitals, and bond orders are Wiberg–Mayer indices in similar orbitals.", "rates": "A channel with a saddle has transition-state theory's rate, with no tunnelling. One without is a rough ceiling, as no path was calculated: the equilibrium constant, times the rate at which its products would rejoin at every collision of hard spheres 5 Å across. That ceiling and kT/h cap every channel. A barrier to rejoining, a change of spin or the need to line up can make the real rate lower by powers of ten. Each is then slowed to 100 Pa of N2 by Lindemann and Hinshelwood's formula, with strong collisions and harmonic states. They're forward rates alone, and an error of 10 kJ/mol changes one 8-fold at 300 °C. The shared entropies' error can be tenfold too, and isn't in the spread."}, "check_against_measurements": "On 30 measured transition metals' bond enthalpies (nearly all to F, Cl or methyl, and none of them to Zr or Hf), ωB97M-V is off by a mean of 18 kJ/mol (4.8%), and passes the marks that were set beforehand. Those had too few cases like this molecule's fastest channel to check it. Against 5 measured rates of silanes' and aluminium alkyls' eliminations at high pressure, the rates were off by a mean factor of 18.1 in ωB97M-V, 19.8 in PBE0-D3(BJ) and 86.0 in r²SCAN-D4. As free-energy barriers, in ωB97M-V, 8 differences between them of over 0.2 eV (0.68 on average) were 29% off, and 100% had the right sign. So ωB97M-V missed our pass mark (tenfold, with differences under 50% off and 85% right in sign). No transition metal's rate was checked, nor the slowing at low pressure.", "searched": {"starts_of_the_molecule": 42, "channels_ranked_by_the_learned_potential": 2, "saddles_sought": 0, "saddles_that_it_found": 0}, "doubts": ["Some of these results are doubtful; see the notes after them."], "channels": [{"reaction": "WBr3 → WBr2 + Br", "how": "a ligand leaves the metal", "products_less_the_molecule": {"enthalpy_at_298_K_kJ_per_mol": {"ωB97M-V": 354.2, "PBE0-D3(BJ)": 363.6, "r²SCAN-D4": 370.9, "ωB97M(2)": 367.7, "CCSD(T)": 361.2}, "agreement": "They agree on its sign, and span 17 kJ/mol, or 5% of ωB97M-V's.", "the_same_in_plane_waves": {"rev-vdW-DF2": 379.3, "r²SCAN+rVV10": 373.9, "optB88-vdW": 375.8, "RPBE": 346.8}, "spin–orbit_shift_within_those_kJ_per_mol (self-consistent two-component PBE0's)": -16.8, "PBE0-D3(BJ)_entropy_at_298_K_and_1_bar_J_per_mol_K": 138}, "ceiling_on_the_forward_rate_at_300_°C": {"log10_per_s_in_100_Pa_of_N2": {"ωB97M-V": -18.6, "PBE0-D3(BJ)": -19.4, "r²SCAN-D4": -20.0, "ωB97M(2)": -19.7, "CCSD(T)": -19.1}, "in_ωB97M-V": {"at_high_pressure": {"log10_per_s": -15.2, "Arrhenius_energy_kJ_per_mol": 355, "log10_of_the_prefactor_per_s": 17.1}, "log10_of_the_share_of_10_Pa_of_this_reactant_that_this_step_alone_would_split_at_equilibrium": -10.4}}}], "these_channels_together": {"conditions": "10 Pa of the vapour in 100 Pa of N2. In ωB97M-V at 300 °C the fastest is WBr3 → WBr2 + Br, which has only a ceiling. It's for single molecules, with no oligomer counted.", "fastest_of_them_at_300_°C": "the same in every method", "log10_of_the_ceiling_on_the_forward_rate_per_s": {"100 °C": {"ωB97M-V": -35.1, "PBE0-D3(BJ)": -36.3, "r²SCAN-D4": -37.3, "ωB97M(2)": -36.9, "CCSD(T)": -36.0}, "200 °C": {"ωB97M-V": -25.0, "PBE0-D3(BJ)": -26.0, "r²SCAN-D4": -26.8, "ωB97M(2)": -26.5, "CCSD(T)": -25.7}, "300 °C": {"ωB97M-V": -18.6, "PBE0-D3(BJ)": -19.4, "r²SCAN-D4": -20.0, "ωB97M(2)": -19.7, "CCSD(T)": -19.1}, "400 °C": {"ωB97M-V": -14.1, "PBE0-D3(BJ)": -14.8, "r²SCAN-D4": -15.3, "ωB97M(2)": -15.1, "CCSD(T)": -14.6}}, "spread_across_methods_in_powers_of_ten": {"100 °C": 2.2, "200 °C": 1.7, "300 °C": 1.4, "400 °C": 1.2}, "°C_at_which_the_ceiling_on_the_forward_rate_reaches_0.01_per_s": {"ωB97M-V": "over 800", "PBE0-D3(BJ)": "over 800", "r²SCAN-D4": "over 800", "ωB97M(2)": "over 800", "CCSD(T)": "over 800"}, "°C_at_which_WBr3 → WBr2 + Br_alone_would_split_1%_of_10_Pa_of_its_reactant_at_equilibrium": {"ωB97M-V": "over 800", "PBE0-D3(BJ)": "over 800", "r²SCAN-D4": "over 800", "ωB97M(2)": "over 800", "CCSD(T)": "over 800"}}, "species": [{"species": "WBr3", "spin_in_ωB97M-V": "quartet", "spins_relaxed_in_DFT": ["doublet", "quartet"], "other_low_spins'_electronic_energies_over_it_kJ_per_mol": {"broken-symmetry doublet": {"ωB97M-V": 52.6, "PBE0-D3(BJ)": 59.4, "r²SCAN-D4": 43.6, "ωB97M(2)": 54.6}}, "in_PBE0-D3(BJ)": {"ligands": [{"ligand": "Br", "count": 3, "distances_Å": {"W–Br": [2.38]}, "summed_bond_order": 1.03, "intrinsic_charge_e": -0.28}], "centre's_charge_e": {"intrinsic": 0.83, "Bader": 1.43}, "dipole_moment_D": 0.0, "highest_filled_level_eV": -6.51, "orbital_gap_eV": 3.42, "zero_point_energy_kJ_per_mol": 6.1, "entropy_at_298_K_J_per_mol_K": 377, "atoms_Å": "W 0.000 0.000 0.000; Br 1.856 0.888 -1.196; Br 0.158 -2.143 1.022; Br -2.014 1.256 0.173"}}, {"species": "WBr2", "spin_in_ωB97M-V": "quintet", "spins_relaxed_in_DFT": ["singlet", "triplet", "quintet"], "other_low_spins'_electronic_energies_over_it_kJ_per_mol": {"triplet": {"ωB97M-V": 19.4, "PBE0-D3(BJ)": 57.5, "r²SCAN-D4": 59.5, "ωB97M(2)": 20.4}, "broken-symmetry singlet": {"ωB97M-V": 53.6, "PBE0-D3(BJ)": 81.1, "r²SCAN-D4": 58.8, "ωB97M(2)": 56.5}}, "in_PBE0-D3(BJ)": {"ligands": [{"ligand": "Br", "count": 2, "distances_Å": {"W–Br": [2.399]}, "summed_bond_order": 0.98, "intrinsic_charge_e": -0.35}], "centre's_charge_e": {"intrinsic": 0.7, "Bader": 1.05}, "atoms_Å": "W 0.000 0.000 0.000; Br 1.549 1.499 1.054; Br -1.734 -0.135 -1.653"}}, {"species": "Br", "spin_in_ωB97M-V": "doublet"}], "relaxed_again_in_plane_waves": {"method": "From the same search, relaxed in rev-vdW-DF2 with the spin held, and with vibrations by finite differences. Its entropy is harmonic, at 1 bar, with softer modes raised to 50 cm⁻¹.", "species": [{"species": "WBr3", "in_rev-vdW-DF2": {"spin": "quartet", "entropy_at_298_K_J_per_mol_K": 391, "wavenumbers_cm⁻¹_(imaginary_as_negative)": "52 61 61 235 286 286"}, "other_low_spins'_electronic_energies_over_it_kJ_per_mol": {"doublet": {"rev-vdW-DF2": 44.5, "r²SCAN+rVV10": 41.2, "optB88-vdW": 43.0, "RPBE": 52.3}}}]}, "notes_on_the_results": {"doubts": ["In ωB97M-V the triplet of WBr2 is only 19 kJ/mol higher, which is too little to be sure of its spin."]}, "run_times": ["search over shapes, conformers and spins, with the learned potential OrbMol-v2, 2 runs (3 to 4 atoms): 17 to 18 s each on 4 vCPUs (AMD EPYC).", "rev-vdW-DF2 relaxations and vibrations in plane waves, in the DFT code (4 atoms): 1,992 s on 8 vCPUs (AMD EPYC).", "single points in four functionals in plane waves, in the DFT code, 5 runs (1 to 4 atoms): 68 to 257 s each on 8 vCPUs (AMD EPYC).", "PBE0-D3(BJ) relaxations and vibrations, in the DFT code, 3 runs (1 to 4 atoms): 6 to 7,300 s each on 4 vCPUs (AMD EPYC).", "single points in four functionals, with PBE0's charges and bond orders, in the DFT code, 6 runs (1 to 4 atoms): 5 to 585 s each on 4 vCPUs (AMD EPYC).", "survey of the ways to fall apart, with the learned potential OrbMol-v2 (4 atoms): 18 s on 4 vCPUs (AMD EPYC).", "PBE0 single points without and with spin–orbit coupling, in the DFT code, 3 runs (2 to 4 atoms): 3 to 84 s each on 4 vCPUs (AMD EPYC).", "CCSD(T) in a triple-zeta basis, and MP2 in a quadruple-zeta one, in the DFT code (4 atoms): 451 s on 16 vCPUs (AMD EPYC).", "CCSD(T) in a triple-zeta basis, and MP2 in a quadruple-zeta one, in the DFT code (3 atoms): 150 s on 8 vCPUs (AMD EPYC).", "CCSD(T) in a triple-zeta basis, and MP2 in a quadruple-zeta one, in the DFT code (1 atoms): 4 s on 4 vCPUs (AMD EPYC)."]}